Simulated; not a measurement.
{"formula": "C6H19N4O7P", "space_group": "P2_1", "property": "effective masses", "method": {"name": "r²SCAN+rVV10 without spin–orbit coupling or phonons, as the bare bands' conductivity masses, averaged over each edge's carriers at 300 K", "program": "The DFT code and BoltzTraP2 26.3.1"}, "notes": ["A carrier's mass is the harmonic mean over directions.", "The distance to the next band is the least at one k-point, among the states within 0.1 eV of the edge.", "A density-of-states mass gives the effective density of states at 300 K, and can lie under the conductivity mass where a band isn't parabolic.", "Values are capped at 50 mₑ. A heavier mass is only rough, and the interpolation's noise can make it far too light.", "Coordinates of k are in the reciprocal axes of the conventional cell.", "The remaining notes are on the crystal's structure and ground state.", "In a crystal of molecules, the gap in r²SCAN+rVV10 was typically 35 to 45% narrower than by G₀W₀ in our tests."], "caution": "Some of these results are doubtful; see the notes after them.", "structure": {"cell": {"a": 7.228, "b": 7.913, "c": 10.439, "beta": 97.53}, "sites": [["C", "2a", 0.0576, 0, 0.4598], ["C", "2a", 0.1175, 0.8129, 0.274], ["C", "2a", 0.1649, 0.6692, 0.6904], ["C", "2a", 0.1983, 0.8885, 0.4031], ["C", "2a", 0.2617, 0.714, 0.2099], ["C", "2a", 0.305, 0.5426, 0.2745], ["H", "2a", 0.0023, 0.2314, 0.7158], ["H", "2a", 0.0687, 0.6156, 0.058], ["H", "2a", 0.0656, 0.9145, 0.2077], ["H", "2a", 0.0655, 0.427, 0.5255], ["H", "2a", 0.0782, 0.8757, 0.7854], ["H", "2a", 0.1044, 0.2294, 0.3668], ["H", "2a", 0.1196, 0.0485, 0.5536], ["H", "2a", 0.1635, 0.8055, 0.0282], ["H", "2a", 0.2461, 0.7898, 0.4729], ["H", "2a", 0.2915, 0.2653, 0.1894], ["H", "2a", 0.2942, 0.6265, 0.0292], ["H", "2a", 0.3027, 0.4638, 0.6221], ["H", "2a", 0.3206, 0.9655, 0.3907], ["H", "2a", 0.3172, 0.8372, 0.8106], ["H", "2a", 0.3859, 0.3742, 0.959], ["H", "2a", 0.3916, 0.786, 0.2142], ["H", "2a", 0.4085, 0.3522, 0.46], ["H", "2a", 0.4313, 0.5951, 0.736], ["H", "2a", 0.4297, 0.2, 0.5611], ["P", "2a", 0.3184, 0.1162, 0.0101], ["O", "2a", 0.1381, 0.0195, 0.9882], ["O", "2a", 0.1931, 0.4233, 0.2377], ["O", "2a", 0.2904, 0.2847, 0.9301], ["O", "2a", 0.3434, 0.2848, 0.5189], ["O", "2a", 0.3676, 0.1706, 0.1578], ["O", "2a", 0.4427, 0.5308, 0.3599], ["O", "2a", 0.4867, 0.0183, 0.9788], ["N", "2a", -0.0028, 0.6432, 0.6238], ["N", "2a", 0.1912, 0.6877, 0.0713], ["N", "2a", 0.1883, 0.8023, 0.7702], ["N", "2a", 0.3095, 0.5696, 0.6788]], "relaxed_in": "r²SCAN+rVV10", "starting_structure": "a measured one from the Crystallography Open Database"}, "values": {"electron_mass_mₑ": 12, "electron_masses_by_direction_mₑ": {"along b": 5.8, "at 7° from a": 15, "at 7° from the normal to the ab plane": "over 50"}, "electron_density_of_states_mass_mₑ": 8.1, "effective_density_of_conduction_states_at_300_K_per_cm3": 5.7e+20, "conduction_bottom_at": "zone-boundary point k = (0, 0, 0.5)", "distance_to_the_next_conduction_band_eV": 0.0, "hole_mass_mₑ": 25, "hole_masses_by_direction_mₑ": {"along b": 16, "along c": 19, "normal to the bc plane": "over 50"}, "hole_density_of_states_mass_mₑ": 14, "effective_density_of_valence_states_at_300_K_per_cm3": 1.3e+21, "valence_top_at": "Γ", "distance_to_the_next_valence_band_eV": 0.0}, "ground_state": {"method": "r²SCAN+rVV10", "program": "dft", "energy_above_hull_meV_per_atom": 80, "magnetic_order": "none"}, "notes_on_the_results": {"notes": ["Electrons, whose edge lies at the zone-boundary point k = (0, 0, 0.5): 5.83 mₑ along b, 15.3 at 7° from a and 64 at 7° from the normal to the ab plane, with a harmonic mean of 11.9. Their density-of-states mass, with all bands and valleys, is 8.06 mₑ. At the edge's own wavevector, the next band lies 0.11 eV higher. Among the states within 0.1 eV of the edge, that vertical distance falls to zero.", "Holes, whose edge lies at Γ: 15.5 mₑ along b, 19.4 along c and 320 normal to the bc plane, with a harmonic mean of 25.2. Their density-of-states mass, with all bands and valleys, is 14.2 mₑ. At the edge's own wavevector, the next band lies 0.11 eV lower. Among the states within 0.1 eV of the edge, that vertical distance falls to zero.", "A check of the slopes at some points suggests that the interpolation makes the holes about 10% too light."], "on_the_method": {"known_error": "We have no test on crystals of molecules or on bands as narrow as its electrons' and holes', whose masses depend strongly on the functional, and whose real carriers often hop as small polarons."}}, "run_times": {"this_property": ["r²SCAN+rVV10 single point with band energies, 4 runs (74 atoms, 24 k-points): from 56 s (bands at 32 k-points) to 4.6 min (bands at 320 k-points) on 16 vCPUs, summing to 11 min.", "BoltzTraP2, band interpolation and Boltzmann transport (74 atoms, 12 bands, 151 irreducible k-points): 5 s on 4 vCPUs (AMD EPYC).", "Together these used 2.8 vCPU-hours."]}}